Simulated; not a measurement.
{"material": "amorphous La₉₀Al₁₀ oxynitride with 20% N", "family": "amorphous high-κ oxides", "design": {"base": "La", "second": "Al", "second_percent": 10, "third": null, "third_percent": 0, "fourth": null, "fourth_percent": 0, "nitrogen": 20}, "nominal_atomic_percent": {"Al": 4.23, "La": 38.08, "N": 11.54, "O": 46.15}, "method": "One cell of this glass, which learned potentials quenched from the melt and DFT then relaxed. One cell's values scatter about the glass's. Springs kept the hot anions from pairing. So fast a quench leaves more disorder than a real glass has, and the composition may really crystallise or unmix. VASP then calculated the cells in r²SCAN+rVV10 at one k-point, without spin. A cell counts as relaxed if no force is over 0.15 eV/Å. A learned potential proposes how the ions follow a strain or a field, and directions in which it slides are pinned. That can leave one cell's modulus a fifth too high. The moduli are Voigt's averages, an upper bound. Neighbours are counted within 1.32 times the cation's usual distance to its three nearest anions, and their means are over the cations. The mean bond length averages each kind of bond's median. The formation energy is from the elements' crystals and molecules, whose runs had their own cutoff and k-meshes, with no correction. The electrons' responses are plain r²SCAN's. The spectrum is of independent electrons on a finer mesh, with the empty bands raised by HSE06's shift. Tauc's line is fitted where α is 30,000 to 200,000 per cm, and no gap is given where it ends well below the cells' lowest transitions. The index is at 633 nm, from ε∞ in a finite field, with that spectrum's dispersion.", "check_against_measurements": {"summary": "Against measurements on dense films and bulk glasses of oxides and oxynitrides, this method's mean error, and its root-mean-square error in a change, were: density 1% low and 5% (45 cases); Young's modulus 18% low and 21% (29 cases); index 1% high and 3% (34 cases); dielectric constant κ 3% low and 37% (76 cases); Tauc gap 13% low and 23% (31 cases, and 1 with no value). Over amorphous materials of all sorts, they were 1% high and 2% for 50 bond lengths, and 1% high and 13% for 53 coordination numbers. No formation energy or thermal conductivity was compared.", "properties": {"density": {"bar": "met", "least_change_taken_as_resolved": "12%"}, "Young's modulus": {"bar": "missed, with an error in a change of 21% (23% among films), against a bar of 11% and 64% for predicting no change", "least_change_taken_as_resolved": "26%"}, "refractive index": {"bar": "missed, with an error in a change of 4.1% among films, against a bar of 3.5% and 19% for predicting no change", "least_change_taken_as_resolved": "7%"}, "dielectric constant κ": {"bar": "missed, with an error in a change of 37% (45% among films), against a bar of 15% and 90% for predicting no change", "least_change_taken_as_resolved": "57%"}, "Tauc gap": {"bar": "missed, with an error in a change of 23%, against a bar of 9% and 39% for predicting no change", "least_change_taken_as_resolved": "26%"}, "mean bond length": {"bar": "missed, with an error in a change of 2.7% among films, against a bar of 2% and 22% for predicting no change", "least_change_taken_as_resolved": "4%"}, "mean coordination number": {"bar": "missed, with an error in a change of 13% (15% among films), against a bar of 10% and 69% for predicting no change", "least_change_taken_as_resolved": "17%"}}}, "known_limit": "In the comparison with measurements, five of nine films with much La or Zr had a calculated κ of 1.6 to 1.8 times the measured one, though two of LaLuO₃ had a third too little. So a rise in κ that comes from adding either may not be real.", "atoms_in_the_cell": {"Al": 4, "La": 37, "N": 11, "O": 45}, "density_g_per_cm3": 5.925, "youngs_modulus_gpa": 66.166, "mean_coordination": 5.61, "mean_bond_length_angstrom": 2.401, "formation_energy_ev_per_atom": -3.137, "static_dielectric_constant": 26.177, "refractive_index": 2.19, "tauc_gap_ev": 3.234, "bulk_modulus_gpa": 74.342, "shear_modulus_gpa": 24.476, "electronic_dielectric_constant": 4.555, "hse06_gap_between_levels_at_gamma_ev": 3.127, "failures": [], "structure_from_the_learned_potential": {"cubic_cell_side_angstrom": 11.974, "positions_angstrom": {"Al": [[6.334, 1.853, 4.559], [5.394, 8.552, 5.931], [7.014, 1.962, 7.708], [2.649, 1.508, 4.486]], "La": [[1.201, 8.777, 10.624], [11.866, 1.892, 6.654], [7.552, 10.081, 2.778], [6.168, 3.507, 10.317], [10.587, 8.592, 1.478], [1.545, 0.616, 9.988], [10.403, 6.036, 11.25], [7.808, 4.195, 1.765], [8.285, 7.756, 8.084], [4.694, 7.093, 8.626], [1.888, 8.073, 3.577], [0.904, 4.537, 9.342], [2.383, 4.929, 5.668], [3.165, 6.082, 11.953], [8.412, 7.615, 4.78], [5.501, 11.123, 8.83], [4.409, 9.652, 0.169], [10.781, 10.603, 8.666], [11.7, 7.408, 6.837], [4.76, 11.185, 4.223], [8.078, 9.722, 10.927], [11.408, 10.636, 4.362], [9.496, 1.763, 3.876], [6.737, 6.731, 11.671], [10.813, 5.223, 3.924], [10.577, 0.02, 0.45], [4.245, 3.431, 2.315], [1.903, 11.737, 1.839], [2.233, 10.348, 6.927], [3.757, 2.188, 7.359], [9.74, 2.567, 10.31], [6.734, 0.695, 0.986], [0.437, 3.145, 1.371], [6.029, 4.801, 5.494], [5.247, 7.089, 2.945], [9.283, 4.215, 7.095], [8.266, 10.971, 6.136]], "N": [[8.03, 2.941, 8.869], [9.617, 9.31, 3.489], [10.485, 3.286, 5.291], [9.81, 6.217, 5.878], [6.564, 8.08, 9.769], [7.144, 2.728, 6.028], [7.145, 0.351, 3.704], [6.331, 7.049, 6.572], [4.506, 1.512, 4.793], [1.908, 2.605, 5.742], [6.637, 9.536, 4.985]], "O": [[10.928, 9.789, 11.087], [8.884, 7.723, 11.939], [2.316, 10.758, 11.576], [9.979, 3.583, 2.386], [3.468, 8.118, 10.517], [4.155, 5.178, 3.991], [0.751, 9.126, 8.427], [2.266, 11.68, 4.542], [0.873, 9.096, 5.444], [10.22, 0.247, 5.658], [2.407, 4.195, 0.979], [0.802, 6.323, 4.613], [0.916, 6.501, 10.916], [10.106, 6.55, 8.943], [4.938, 5.509, 10.319], [6.086, 11.149, 11.179], [8.771, 1.618, 0.371], [0.823, 1.18, 0.281], [0.626, 9.7, 2.366], [9.869, 9.162, 6.689], [3.369, 11.864, 8.426], [5.241, 5.498, 1.255], [6.877, 0.205, 7.386], [4.37, 11.273, 1.952], [4.302, 4.511, 7.024], [5.855, 2.696, 0.539], [8.419, 10.196, 8.7], [1.397, 5.884, 7.572], [11.115, 3.371, 8.368], [3.323, 7.813, 1.61], [7.447, 6.032, 3.324], [2.288, 1.964, 2.785], [6.476, 3.182, 3.336], [5.529, 1.85, 8.817], [8.159, 4.781, 11.431], [11.462, 3.906, 11.307], [10.946, 0.533, 10.084], [4.537, 9.355, 7.316], [8.638, 10.839, 0.902], [11.075, 6.446, 1.695], [11.254, 0.49, 2.705], [4.01, 8.483, 4.694], [6.242, 8.568, 1.296], [0.614, 11.836, 7.786], [2.138, 2.613, 9.096]]}}, "structure_relaxed_by_dft": {"cubic_cell_side_angstrom": 11.971, "positions_angstrom": {"Al": [[6.377, 1.804, 4.491], [5.406, 8.491, 5.951], [6.985, 1.948, 7.602], [2.673, 1.538, 4.478]], "La": [[1.179, 8.78, 10.647], [11.878, 1.926, 6.679], [7.523, 10.051, 2.756], [6.122, 3.477, 10.286], [10.574, 8.677, 1.481], [1.522, 0.591, 10.009], [10.42, 6.077, 11.27], [7.926, 4.256, 1.753], [8.273, 7.819, 8.08], [4.657, 7.09, 8.644], [1.918, 8.088, 3.599], [0.92, 4.55, 9.357], [2.445, 4.938, 5.699], [3.164, 6.082, 0.006], [8.445, 7.6, 4.764], [5.53, 11.109, 8.838], [4.397, 9.649, 0.194], [10.752, 10.654, 8.623], [11.711, 7.411, 6.89], [4.781, 11.178, 4.322], [8.061, 9.749, 10.931], [11.397, 10.628, 4.421], [9.501, 1.767, 3.883], [6.741, 6.717, 11.642], [10.885, 5.243, 3.915], [10.542, 0.091, 0.415], [4.259, 3.388, 2.298], [1.883, 11.726, 1.863], [2.234, 10.324, 6.968], [3.724, 2.119, 7.382], [9.705, 2.647, 10.267], [6.701, 0.762, 1.049], [0.439, 3.137, 1.384], [6.034, 4.792, 5.571], [5.257, 7.049, 2.949], [9.26, 4.216, 7.009], [8.203, 10.99, 6.083]], "N": [[8.014, 2.927, 8.772], [9.619, 9.317, 3.501], [10.515, 3.297, 5.281], [9.867, 6.232, 5.847], [6.558, 8.086, 9.769], [7.208, 2.712, 5.916], [7.162, 0.214, 3.813], [6.325, 6.996, 6.636], [4.535, 1.603, 4.658], [1.934, 2.627, 5.76], [6.654, 9.429, 4.982]], "O": [[10.922, 9.887, 11.079], [8.876, 7.745, 11.931], [2.295, 10.746, 11.614], [10.063, 3.567, 2.364], [3.448, 8.121, 10.534], [4.239, 5.124, 4.035], [0.729, 9.175, 8.467], [2.31, 11.711, 4.616], [0.876, 9.085, 5.479], [10.208, 0.261, 5.685], [2.38, 4.273, 1.12], [0.877, 6.289, 4.585], [0.919, 6.502, 10.962], [10.148, 6.736, 8.967], [4.9, 5.5, 10.312], [6.082, 11.147, 11.219], [8.69, 1.661, 0.323], [0.827, 1.183, 0.269], [0.631, 9.699, 2.419], [9.869, 9.195, 6.7], [3.364, 11.825, 8.49], [5.289, 5.458, 1.261], [6.635, 0.222, 7.164], [4.338, 11.161, 2.063], [4.332, 4.446, 7.083], [5.577, 2.561, 0.376], [8.316, 10.319, 8.675], [1.49, 5.94, 7.618], [11.091, 3.483, 8.34], [3.338, 7.783, 1.632], [7.438, 5.951, 3.395], [2.265, 1.953, 2.782], [6.675, 2.852, 3.03], [5.547, 1.841, 8.776], [8.184, 4.764, 11.394], [11.456, 3.924, 11.292], [10.911, 0.608, 10.029], [4.565, 9.37, 7.301], [8.654, 10.834, 0.925], [10.949, 6.494, 1.717], [11.239, 0.477, 2.695], [4.01, 8.38, 4.748], [6.243, 8.522, 1.269], [0.611, 11.843, 7.736], [2.106, 2.587, 9.081]]}}, "run_times": ["melt and quench on the learned potential PET-MAD-S 1.6 (with VASP's single points, to correct its pressure), 6 runs (97 to 104 atoms): 5,110 to 9,620 s each on 4 vCPUs (AMD EPYC, Intel Xeon).", "r²SCAN+rVV10 relaxation in VASP, 6 runs (97 to 104 atoms): 504 to 3,760 s each on 16 vCPUs (AMD EPYC, Intel Xeon).", "r²SCAN response to a field in VASP, 4 runs (97 to 99 atoms): 2,138 to 5,522 s each on 16 vCPUs (AMD EPYC, Intel Xeon).", "r²SCAN+rVV10 force constants in VASP, 4 runs (97 to 99 atoms): 1,301 to 1,868 s each on 16 vCPUs (AMD EPYC, Intel Xeon).", "r²SCAN+rVV10 elastic constants in VASP, 6 runs (97 to 104 atoms): 2,280 to 5,053 s each on 16 vCPUs (AMD EPYC, Intel Xeon).", "HSE06 levels in VASP, 4 runs (97 to 99 atoms): 512 to 591 s each on 16 vCPUs (AMD EPYC, Intel Xeon).", "r²SCAN optical spectrum in VASP, 4 runs (97 to 99 atoms): 1,578 to 2,293 s each on 16 vCPUs (AMD EPYC).", "r²SCAN response to a field in VASP (again, by damped steps, as the Born charges had missed their sum rule) (97 atoms): 8,061 s on 16 vCPUs (AMD EPYC)."]}